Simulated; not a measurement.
{"material": "amorphous Hf₇₅Si₂₅ oxynitride with 50% N", "nominal_atomic_percent": {"Hf": 28.85, "N": 30.77, "O": 30.77, "Si": 9.62}, "how_its_cells_were_made": "The learned potential PET-MAD-S 1.6 cooled 6 melts of about 104 atoms (starting temperature 4400 to 4500 K) at 96 to 99 K/ps, with its pressure corrected to DFT's, to 45% of their starting temperature, and then to 300 K in a few ps. VASP, in r²SCAN+rVV10 without spin, then relaxed each glass's atoms and volume at 0 K. Springs kept the hot anions from pairing. So fast a quench leaves more disorder than a real glass has, and the composition may really crystallise or unmix.", "cell": "Number 3 of 6. One cell's values scatter about the glass's.", "atoms_in_the_cell": {"Hf": 30, "N": 32, "O": 32, "Si": 10}, "structure": {"method": "A learned potential's quench, last relaxed in r²SCAN+rVV10 by our DFT code.", "cubic_cell_side_angstrom": 10.909, "positions_angstrom": {"Hf": [[6.31, 3.83, 0.69], [7.99, 5.13, 4.74], [4.15, 9.35, 2.94], [1.45, 0.2, 4.04], [10.78, 10.27, 7.52], [7.49, 10.58, 7.7], [1.59, 7.45, 8.68], [3.13, 1.83, 1.63], [4.31, 10.73, 5.96], [3.27, 4.45, 9.77], [9.04, 1.31, 5.65], [0.69, 4.3, 7.81], [9.54, 8.72, 10.34], [9.38, 5.62, 9.7], [3.45, 4.41, 5.82], [6.21, 3.59, 6.84], [4.98, 9.06, 8.67], [8.64, 2.27, 9.57], [2.52, 1.9, 7.49], [6.33, 2.38, 3.8], [2.42, 10.83, 9.91], [3.15, 5.47, 2.09], [9.31, 5.15, 1.72], [0.73, 3.15, 0.21], [9.44, 2.14, 2.49], [5.75, 7.17, 5.82], [5.28, 1.68, 9.09], [2.41, 7.96, 5.72], [9.36, 9.17, 4.62], [0.84, 3.67, 4.1]], "N": [[2.64, 3.79, 0.94], [6.93, 1.72, 10.86], [0.8, 6.69, 4.97], [9.12, 9.19, 8.31], [9.08, 1.05, 7.77], [5.03, 3.63, 10.1], [5.48, 0.52, 4.27], [6.75, 5.46, 6.46], [10.6, 10.68, 5.47], [10.73, 3.71, 2.28], [0.18, 7.36, 10.09], [0.1, 10.06, 10.59], [1.73, 3.17, 9.16], [5.23, 5.32, 1.76], [7.89, 10.44, 5.66], [7.88, 3.88, 2.72], [1.16, 6.56, 2.09], [4.22, 0.83, 10.9], [2.7, 6.36, 10.84], [9.07, 7.52, 5.99], [2.77, 9.49, 4.53], [0.06, 5.05, 0.04], [9.9, 1.79, 0.35], [6.64, 8.47, 7.34], [4.18, 3.26, 7.5], [2.92, 8.83, 9.54], [1.57, 3.49, 6.19], [3.74, 0.39, 8.25], [1.59, 1.19, 0.5], [7.81, 9.5, 3.28], [1.17, 8.68, 7.15], [6.65, 6.5, 4.05]], "O": [[2.95, 0.02, 2.56], [4.13, 7.17, 3.24], [8.03, 1.26, 3.67], [4.09, 8.79, 6.83], [7.02, 2.77, 8.44], [2.34, 5.6, 8.13], [2.69, 4.62, 3.88], [10.79, 6.21, 7.66], [8.91, 6.76, 0.49], [7.63, 3.04, 5.45], [5.07, 7.63, 10.08], [1.14, 0.61, 8.39], [5.57, 9.06, 4.72], [9.59, 6.31, 3.36], [3.85, 6.38, 5.93], [10.81, 8.66, 3.34], [5.35, 2.19, 1.94], [6.21, 10.51, 9.27], [8.07, 9.45, 0.53], [10.78, 0.39, 2.41], [5.91, 10.43, 1.66], [9.8, 3.78, 8.75], [1.94, 2.13, 3.42], [8.23, 6.75, 8.63], [10.36, 2.23, 4.43], [2.65, 0.92, 5.68], [5.08, 3.49, 4.95], [8.17, 4.29, 10.78], [9.9, 4.87, 5.65], [3.48, 8.69, 1.2], [5.91, 0.87, 7.0], [6.09, 8.0, 1.86]], "Si": [[10.39, 6.41, 6.05], [5.66, 6.65, 2.72], [0.21, 7.06, 3.38], [0.06, 0.44, 0.73], [5.73, 0.91, 0.79], [3.61, 7.84, 10.77], [6.74, 10.25, 4.4], [0.97, 6.44, 0.41], [7.13, 9.26, 1.78], [8.26, 7.9, 7.52]]}}, "density": {"method": "The volume that VASP's r²SCAN+rVV10 gave after the learned potential's quench.", "known_error": "It was 4% from the measured density (root mean square) in 45 oxide glasses and dense films.", "g_per_cm3": 8.44}, "thermal_conductivity": {"method": "Calculated by the harmonic theory of Allen and Feldman, in r²SCAN+rVV10 without spin, by our plane-wave PAW DFT code. That relaxed the cell's atoms again at its volume, to 0.003 eV/Å, and found its force constants by perturbation theory, at 500 eV and Γ. They were interpolated to 4×4×4 wavevectors, with the long-ranged forces of the Born charges. A mode's diffusivity sums its couplings to the others by the heat flux, and we gave that sum's delta function a Gaussian's standard deviation of 1.2 meV, which is four spacings of the lower half of the modes. The modes have Bose–Einstein statistics, and the structure is frozen at every temperature. Anharmonicity, the long free paths of sound waves, any electrons' heat and a film's interfaces are left out.", "known_error": "It usually reads low, and it failed its check on films. For about 55 bulk oxide glasses at room temperature, it gave a median 0.8 of the measured value, and 0.65 to 1.1 for eight in ten. About a quarter of those were measured as diffusivities, which we multiplied by our own heat capacities. For 19 oxide and nitride films the median was 0.8 too, but that range was 0.5 to 1.6, and it predicted the changes between one laboratory's films no better than assuming none. In–Zn and In–Ga–Zn oxides read 0.45 to 0.75, and no oxide of Hf or Zr could be checked. Other temperatures are nearly unchecked, and the cold values can be much lower still, as Si₃N₄'s was at 100 K.", "cautions": ["Some of these results are doubtful; see the notes after them."], "at_300_k_w_per_m_k": 0.741, "along_x_y_and_z_at_300_k_w_per_m_k": [0.733, 0.757, 0.732], "by_temperature_w_per_m_k": {"100 K": 0.376, "150 K": 0.504, "200 K": 0.605, "250 K": 0.683, "300 K": 0.741, "400 K": 0.816, "500 K": 0.86, "600 K": 0.887}, "notes_on_the_results": {"cautions": ["In this cell, some interpolated modes away from Γ are imaginary, and are left out."]}}, "dielectric_response": {"method": "Perturbation theory in r²SCAN+rVV10 by our DFT code, on a shifted 2×2×2 mesh, with the ions' part from the harmonic modes at Γ. One soft mode can dominate that part in a cell.", "known_error": "These weren't themselves checked against measurements. In 356 oxide cells both constants were a median 2% above those of a method in VASP, whose static constant erred by about 25% against measured oxides. That one was 1.6 to 1.8 times too high for five of nine films with much La or Zr, and only 0.4 to 0.6 of the four highest measured constants, those of Nb₂O₅, SrTa₂O₆, LaLuO₃ and a bismuth borate.", "electronic_dielectric_constant": 5.3, "static_dielectric_constant": 22.0, "mean_born_charges_e": {"Hf": 4.81, "N": -3.04, "O": -2.54, "Si": 3.45}}, "run_times": ["r²SCAN+rVV10 relaxation, perturbation theory with a field and Allen–Feldman sums in our DFT code (104 atoms): 860 s on 16 vCPUs (AMD EPYC)."]}